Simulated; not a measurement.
{"reaction": "SiH3(SiCl3) → SiH2 + SiHCl3", "what": "Reductive elimination of H–SiCl3 from (trichlorosilyl)silane, in the gas", "ligands": {"SiCl3": "trichlorosilyl"}, "about": "Each species is calculated as one uncharged molecule in vacuum, in its lowest form found, whatever its form in a real solid, liquid or vapour. Molecules are chosen to fill series, and some have never been made.", "series": ["Reductive elimination of H–X from SiH3X, in the gas"], "method": {"program": "The DFT code, in Gaussian basis sets, with all electrons and scalar relativity (X2C).", "structures": "Shapes, conformers and spins were searched with the learned potential OrbMol-v2. The lowest few of each spin were then relaxed in PBE0-D3(BJ), which also gave the harmonic vibrations. That used x2c-TZVPPall on C and H, and the energies' basis on other atoms.", "energies": "Single points on those structures, each with a search for lower electronic states, in x2c-TZVPPall (quadruple zeta from K on) with added diffuse functions, and with no counterpoise correction. Open shells are unrestricted, and so is a singlet where that lowers it. Each species has the spin that is lowest in ωB97M-V, which is the main method. ωB97M(2) is a double hybrid.", "CCSD(T)": "On restricted Hartree–Fock orbitals, in x2c-TZVPPall, plus MP2's change on going to x2c-QZVPPall with added diffuse functions. Hf to Hg instead have cc-pwCVTZ-PP and cc-pwCVQZ-PP, with core potentials. The valence is correlated, with any shells just under it, and the rest is frozen. It isn't extrapolated to a complete basis.", "thermal_terms": "An ideal gas at 1 bar, of rigid rotors with PBE0-D3(BJ)'s unscaled harmonic vibrations. The entropy of modes under about 100 cm⁻¹ is damped by Grimme's formula. Only one conformer counts, so entropies and free energies of floppy molecules are rough. All the methods share these terms, and the spin–orbit shift.", "charges_and_bond_orders": "Intrinsic charges and spin populations come from the DFT code's own form of intrinsic atomic orbitals, and bond orders are Wiberg–Mayer indices in similar orbitals.", "spin_orbit_coupling": "Only degenerate radicals' first-order lowering is counted, from their PBE0 orbitals, or for a free atom from the DFT code's built-in PBE atom."}, "check_against_measurements": "On 16 measured enthalpies of reductive elimination (of H2, CH4, SiH4 or a halogen, mostly from groups 13 and 14), ωB97M-V is off by a mean of 11 kJ/mol (3.7%), and passes the marks that were set beforehand. Its changes between like molecules are 14% off, and 16 of the 16 clear ones have the right sign. The other methods' mean errors are PBE0-D3(BJ) 2.6% on 17, r²SCAN-D4 5.1% on 17, ωB97M(2) 2.3%, CCSD(T) 2.1% on 17. Cases that the two ωB97M functionals were probably fitted to don't count for those.", "check_of_the_search": "Of 139 random reactions that were searched again, with 2.5 times the effort and other random starts, 0 of 263 species and 2 of 32 saddles came out over 4 kJ/mol lower. The largest fall in a barrier was 41 kJ/mol (13%). The reaction enthalpies moved by a mean of 0.1 kJ/mol (0.04%). That leaves out 1 whose repeat hadn't ended.", "products_less_reactants": {"enthalpy_at_298_K_kJ_per_mol": {"ωB97M-V": 220.5, "PBE0-D3(BJ)": 249.3, "r²SCAN-D4": 250.6, "ωB97M(2)": 224.8, "CCSD(T)": 223.7}, "agreement": "The 5 values agree on its sign. They span 30 kJ/mol, or 14% of ωB97M-V's.", "its_parts_kJ_per_mol": {"ωB97M-V electronic energy": 231.2, "spin–orbit shift": 0.0, "PBE0-D3(BJ) zero-point energy": -12.8, "heating to 298 K": 2.1}, "PBE0-D3(BJ)_entropy_at_298_K_J_per_mol_K": 149, "ωB97M-V_Gibbs_energy_at_1_bar_kJ_per_mol": {"298 K": 176, "500 K": 145, "700 K": 115}, "D3(BJ)_dispersion's_part_of_PBE0's_value_kJ_per_mol": 9.9}, "barrier": {"path": "One step, in the reactant's spin, in which a hydrogen moves from the centre to the ligand, which leaves. No other mechanism was searched, and one may be faster.", "no_result": "The learned potential OrbMol-v2 found a saddle point, but neither PBE0-D3(BJ) nor ωB97M-V gave one from it that joins these reactants and products. That doesn't show that there is none."}, "species": [{"species": "SiH3(SiCl3)", "name": "(trichlorosilyl)silane", "formula": "H3Cl3Si2", "spin": "singlet", "starts_relaxed": {"by the learned potential": 16, "by DFT, until clearly higher": 3}, "in_PBE0-D3(BJ)": {"bonds_to_the_centre": [{"ligand": "H", "count": 3, "distances_Å": {"Si–H": 1.483}, "bond_order": 0.97, "relaxed_force_constant_N_per_m": 286, "ligand's_intrinsic_charge_e": -0.09}, {"ligand": "SiCl3", "count": 1, "distances_Å": {"Si–Si": 2.329}, "bond_order": 0.91, "relaxed_force_constant_N_per_m": 176, "ligand's_intrinsic_charge_e": -0.03}], "angles_degrees": {"H–Si–H": [110, 111], "H–Si–Si": [108, 109]}, "centre's_charge_e": {"intrinsic": 0.29, "Bader": 2.45}, "dipole_moment_D": 1.59, "highest_filled_level_eV": -8.59, "orbital_gap_eV": 7.97, "zero_point_energy_kJ_per_mol": 80.2, "entropy_at_298_K_J_per_mol_K": 373, "strongest_harmonic_infrared_bands_[cm⁻¹,km/mol]": [[561, 104], [594, 218], [860, 210], [929, 77], [2243, 116]], "atoms_Å": "Si 0.000 0.000 0.000; H 0.887 0.892 -0.786; H -1.244 -0.289 -0.754; H -0.318 0.611 1.314; Cl 2.853 -1.690 1.404; Si 1.119 -2.009 0.370; Cl -0.042 -3.296 1.452; Cl 1.591 -2.911 -1.403"}}, {"species": "SiH2", "name": "silylene", "formula": "H2Si", "spin": "singlet", "spins_tried": ["singlet", "triplet"], "starts_relaxed": {"by the learned potential": 14, "by DFT, until clearly higher": 6}, "in_PBE0-D3(BJ)": {"bonds_to_the_centre": [{"ligand": "H", "count": 2, "distances_Å": {"Si–H": 1.525}, "bond_order": 0.98, "relaxed_force_constant_N_per_m": 239, "ligand's_intrinsic_charge_e": -0.12}], "angles_degrees": {"H–Si–H": [91]}, "centre's_charge_e": {"intrinsic": 0.23, "Bader": 1.36}, "dipole_moment_D": 0.16, "highest_filled_level_eV": -6.89, "orbital_gap_eV": 3.77, "zero_point_energy_kJ_per_mol": 30.5, "entropy_at_298_K_J_per_mol_K": 208, "strongest_harmonic_infrared_bands_[cm⁻¹,km/mol]": [[1009, 74], [2042, 479]], "atoms_Å": "Si 0.000 0.000 0.000; H -1.239 -0.856 0.246; H 0.580 -1.053 -0.939"}}, {"species": "SiHCl3", "name": "trichlorosilane", "formula": "HCl3Si", "smiles": "Cl[SiH](Cl)Cl", "spin": "singlet"}], "run_times": ["search over shapes, conformers and spins, with the learned potential OrbMol-v2, 3 runs (3 to 8 atoms): 11 to 44 s each on 4 vCPUs (AMD EPYC).", "PBE0-D3(BJ) relaxations and vibrations, in the DFT code, 3 runs (3 to 8 atoms): 23 to 199 s each on 4 vCPUs (AMD EPYC, Intel Xeon).", "single points in four functionals, with PBE0's charges and bond orders, in the DFT code, 3 runs (3 to 8 atoms): 11 to 50 s each on 4 vCPUs (AMD EPYC).", "CCSD(T) in a triple-zeta basis, and MP2 in a quadruple-zeta one, in the DFT code, 2 runs (5 to 8 atoms): 7 to 29 s each on 8 vCPUs (AMD EPYC).", "CCSD(T) in a triple-zeta basis, and MP2 in a quadruple-zeta one, in the DFT code (3 atoms): 5 s on 4 vCPUs (AMD EPYC).", "search for the saddle point, with the learned potential OrbMol-v2 (8 atoms): 219 s on 4 vCPUs (AMD EPYC).", "PBE0-D3(BJ) saddle search and vibrations, in the DFT code (8 atoms): 115 s on 4 vCPUs (AMD EPYC).", "ωB97M-V saddle search, relaxations and vibrations, in the DFT code (8 atoms): 299 s on 8 vCPUs (AMD EPYC)."]}